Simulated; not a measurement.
{"material": "amorphous Mg₂Nb₂O₇ on GaN", "family": "amorphous insulators on GaN and silicon carbide", "design": {"channel": "GaN", "host": "Mg", "guest": "Nb", "share": 0.5, "nitrogen": 0}, "what": "one periodic stack of amorphous Mg₂Nb₂O₇ and GaN(0001), with two interfaces", "formula": "Ga120Mg20Nb20H18N120O79", "method": "Quenched from the melt with the learned potential PET-MAD, and partly relaxed in r²SCAN with the channel's inner planes held. The barriers use this stack's line-up, HSE06 edges for the channel, and dielectric-dependent PBE0 edges for the vibrating glass. The channel is two mirrored halves, whose backs are capped with hydrogen and face each other across a gap.", "check_against_measurements": {"summary": "Barriers for holes were compared with 18 photoemission values from three groups, mostly of simple oxides on GaN. A change of insulator within one group's values was 0.63 eV off, against 1.03 eV for predicting no change, but among the metal oxides alone it was hardly better than predicting no change. Barriers for electrons failed the same check (1.6 eV off, no better than no change), and oxynitrides, the interface's own dipole and the other properties are unchecked.", "properties": {"barrier for holes": {"bar": "missed, with an error in a change of 0.63 eV, where 0.5 was allowed and predicting no change gives 1.03", "least_change_taken_as_resolved": "0.65 eV"}}, "failed": {"barrier for electrons": "an error in a change of 1.63 eV, against a bar of 0.50 and 1.60 for predicting no change"}}, "known_limit": "Against 12 measured cases on GaN and SiC, ten of this method's conduction edges were within about 0.8 eV, as often high as low. MgO's was about 3 eV too low, and that of an oxide of Al and Ti 1.5 eV too high. So a change in the barrier for electrons between insulators was no better than predicting none.", "caveats": ["By our own rule, a cell is partly crystallised if its cations' strongest Bragg peak is over half a perfect crystal's. Glassy ones have 0.15 to 0.4 of it, and some lie between.", "The hybrid's gaps of these glasses can miss those of real films by about 2 eV either way. Silica's is 9.9 eV against a measured 8.9 (Afanas'ev and Stesmans, 2000), and MgO's barriers on GaN are 2.3 eV for holes and 0.1 for electrons, against a measured 1.2 and 2.8 (Supardan and colleagues, 2019)."], "against_photoemission": "This very pair wasn't compared. In the check's MgO on GaN, the insulator's conduction edge over the channel's valence edge is 2.91 eV below one group's measured value, and the barrier for holes is 1.12 eV above one group's measured value. This design may miss by another amount.", "quench_ps": 13.8, "partly_crystallised": false, "strongest_bragg_peak_of_the_cations": 0.315, "barriers_ev": {"electrons": 0.977, "holes": 1.548}, "r2scan_gap_at_one_k_point_ev": 1.824, "largest_force_left_ev_angstrom": 0.056, "structure_from_learned_potential": {"lattice_angstrom": [[9.567, 5.524, 0.0], [-9.567, 5.524, 0.0], [0.0, 0.0, 49.572]], "sites_fractional": [["Ga", 0.0053, 0.5067, 0.568], ["Ga", 0.1672, 0.8393, 0.5654], ["Ga", 0.0028, 0.0068, 0.5646], ["Ga", 0.169, 0.3418, 0.5675], ["Ga", 0.333, 0.6713, 0.5649], ["Ga", 0.3317, 0.1733, 0.5664], ["Ga", 0.4983, 0.5027, 0.5663], ["Ga", 0.6699, 0.8368, 0.5634], ["Ga", 0.5018, 0.0054, 0.5662], ["Ga", 0.6668, 0.3347, 0.5669], ["Ga", 0.8336, 0.6635, 0.5635], ["Ga", 0.8391, 0.1725, 0.5678], ["N", 0.1685, 0.6739, 0.553], ["N", 0.3345, 0.0062, 0.5531], ["N", 0.1665, 0.1727, 0.5529], ["N", 0.3337, 0.5059, 0.5528], ["N", 0.5024, 0.8382, 0.5531], ["N", 0.501, 0.3374, 0.5534], ["N", 0.6667, 0.6668, 0.5524], ["N", 0.8358, 0.0051, 0.5528], ["N", 0.6695, 0.1678, 0.5535], ["N", 0.8337, 0.499, 0.5527], ["N", 0.0002, 0.837, 0.553], ["N", 0.0036, 0.3387, 0.5532], ["Ga", 0.1659, 0.6667, 0.5137], ["Ga", 0.3338, 0.0012, 0.5138], ["Ga", 0.1672, 0.1683, 0.5137], ["Ga", 0.3328, 0.5, 0.5137], ["Ga", 0.4999, 0.8342, 0.5135], ["Ga", 0.5006, 0.3339, 0.5141], ["Ga", 0.666, 0.6657, 0.5132], ["Ga", 0.8341, 0.002, 0.5135], ["Ga", 0.6677, 0.1669, 0.5142], ["Ga", 0.8335, 0.4987, 0.5137], ["Ga", 0.0005, 0.834, 0.5134], ["Ga", 0.0007, 0.3341, 0.5144], ["N", 0.0, 0.5, 0.5007], ["N", 0.1667, 0.8333, 0.5007], ["N", 0.0, 0.0, 0.5007], ["N", 0.1667, 0.3333, 0.5007], ["N", 0.3333, 0.6667, 0.5007], ["N", 0.3333, 0.1667, 0.5007], ["N", 0.5, 0.5, 0.5007], ["N", 0.6667, 0.8333, 0.5007], ["N", 0.5, 0.0, 0.5007], ["N", 0.6667, 0.3333, 0.5007], ["N", 0.8333, 0.6667, 0.5007], ["N", 0.8333, 0.1667, 0.5007], ["Ga", 0.0, 0.5, 0.4612], ["Ga", 0.1667, 0.8333, 0.4612], ["Ga", 0.0, 0.0, 0.4612], ["Ga", 0.1667, 0.3333, 0.4612], ["Ga", 0.3333, 0.6667, 0.4612], ["Ga", 0.3333, 0.1667, 0.4612], ["Ga", 0.5, 0.5, 0.4612], ["Ga", 0.6667, 0.8333, 0.4612], ["Ga", 0.5, 0.0, 0.4612], ["Ga", 0.6667, 0.3333, 0.4612], ["Ga", 0.8333, 0.6667, 0.4612], ["Ga", 0.8333, 0.1667, 0.4612], ["N", 0.1667, 0.6667, 0.4483], ["N", 0.3333, 1.0, 0.4483], ["N", 0.1667, 0.1667, 0.4483], ["N", 0.3333, 0.5, 0.4483], ["N", 0.5, 0.8333, 0.4483], ["N", 0.5, 0.3333, 0.4483], ["N", 0.6667, 0.6667, 0.4483], ["N", 0.8333, 1.0, 0.4483], ["N", 0.6667, 0.1667, 0.4483], ["N", 0.8333, 0.5, 0.4483], ["N", 0.0, 0.8333, 0.4483], ["N", 1.0, 0.3333, 0.4483], ["Ga", 0.1667, 0.6667, 0.4088], ["Ga", 0.3333, 1.0, 0.4088], ["Ga", 0.1667, 0.1667, 0.4088], ["Ga", 0.3333, 0.5, 0.4088], ["Ga", 0.5, 0.8333, 0.4088], ["Ga", 0.5, 0.3333, 0.4088], ["Ga", 0.6667, 0.6667, 0.4088], ["Ga", 0.8333, 1.0, 0.4088], ["Ga", 0.6667, 0.1667, 0.4088], ["Ga", 0.8333, 0.5, 0.4088], ["Ga", 0.0, 0.8333, 0.4088], ["Ga", 1.0, 0.3333, 0.4088], ["N", 0.0, 0.5, 0.3959], ["N", 0.1667, 0.8333, 0.3959], ["N", 0.0, 0.0, 0.3959], ["N", 0.1667, 0.3333, 0.3959], ["N", 0.3333, 0.6667, 0.3959], ["N", 0.3333, 0.1667, 0.3959], ["N", 0.5, 0.5, 0.3959], ["N", 0.6667, 0.8333, 0.3959], ["N", 0.5, 0.0, 0.3959], ["N", 0.6667, 0.3333, 0.3959], ["N", 0.8333, 0.6667, 0.3959], ["N", 0.8333, 0.1667, 0.3959], ["Ga", 0.0, 0.5, 0.3564], ["Ga", 0.1667, 0.8333, 0.3564], ["Ga", 0.0, 0.0, 0.3564], ["Ga", 0.1667, 0.3333, 0.3564], ["Ga", 0.3333, 0.6667, 0.3564], ["Ga", 0.3333, 0.1667, 0.3564], ["Ga", 0.5, 0.5, 0.3564], ["Ga", 0.6667, 0.8333, 0.3564], ["Ga", 0.5, 0.0, 0.3564], ["Ga", 0.6667, 0.3333, 0.3564], ["Ga", 0.8333, 0.6667, 0.3564], ["Ga", 0.8333, 0.1667, 0.3564], ["N", 0.1667, 0.6667, 0.3435], ["N", 0.3333, 1.0, 0.3435], ["N", 0.1667, 0.1667, 0.3435], ["N", 0.3333, 0.5, 0.3435], ["N", 0.5, 0.8333, 0.3435], ["N", 0.5, 0.3333, 0.3435], ["N", 0.6667, 0.6667, 0.3435], ["N", 0.8333, 1.0, 0.3435], ["N", 0.6667, 0.1667, 0.3435], ["N", 0.8333, 0.5, 0.3435], ["N", 0.0, 0.8333, 0.3435], ["N", 1.0, 0.3333, 0.3435], ["H", 0.3333, 1.0, 0.3229], ["H", 0.1667, 0.1667, 0.3229], ["H", 0.3333, 0.5, 0.3229], ["H", 0.5, 0.8333, 0.3229], ["H", 0.6667, 0.6667, 0.3229], ["H", 0.6667, 0.1667, 0.3229], ["H", 0.8333, 0.5, 0.3229], ["H", 0.0, 0.8333, 0.3229], ["H", 1.0, 0.3333, 0.3229], ["Ga", 0.0018, 0.5111, 0.0], ["Ga", 0.1668, 0.8378, 0.0013], ["Ga", 0.9992, 0.0091, 0.9967], ["Ga", 0.169, 0.3374, 0.0023], ["Ga", 0.3352, 0.6732, 0.0016], ["Ga", 0.3367, 0.1686, 0.0018], ["Ga", 0.5028, 0.5048, 0.0018], ["Ga", 0.6641, 0.8377, 0.0011], ["Ga", 0.5016, 0.0017, 0.0011], ["Ga", 0.67, 0.3404, 0.9997], ["Ga", 0.8319, 0.6729, 0.9994], ["Ga", 0.8392, 0.1757, 0.9973], ["N", 0.1687, 0.6735, 0.0138], ["N", 0.3349, 0.002, 0.0137], ["N", 0.1674, 0.1671, 0.0129], ["N", 0.3353, 0.5054, 0.0135], ["N", 0.5003, 0.8373, 0.0146], ["N", 0.502, 0.3353, 0.0137], ["N", 0.6674, 0.6729, 0.0136], ["N", 0.8338, 0.0072, 0.0118], ["N", 0.6704, 0.1714, 0.0114], ["N", 0.8343, 0.5077, 0.0134], ["N", 0.0002, 0.842, 0.0116], ["N", 0.0021, 0.3415, 0.0126], ["Ga", 0.1666, 0.6672, 0.0528], ["Ga", 0.3336, 0.9999, 0.0529], ["Ga", 0.166, 0.1654, 0.0524], ["Ga", 0.3339, 0.5008, 0.0528], ["Ga", 0.5003, 0.8338, 0.0532], ["Ga", 0.5008, 0.3334, 0.0528], ["Ga", 0.6674, 0.6677, 0.0527], ["Ga", 0.8341, 0.0017, 0.0516], ["Ga", 0.6681, 0.1677, 0.0516], ["Ga", 0.8335, 0.5012, 0.0523], ["Ga", 0.9995, 0.8348, 0.0516], ["Ga", 0.9994, 0.3341, 0.0521], ["N", 0.0, 0.5, 0.0653], ["N", 0.1667, 0.8333, 0.0653], ["N", 0.0, 0.0, 0.0653], ["N", 0.1667, 0.3333, 0.0653], ["N", 0.3333, 0.6667, 0.0653], ["N", 0.3333, 0.1667, 0.0653], ["N", 0.5, 0.5, 0.0653], ["N", 0.6667, 0.8333, 0.0653], ["N", 0.5, 0.0, 0.0653], ["N", 0.6667, 0.3333, 0.0653], ["N", 0.8333, 0.6667, 0.0653], ["N", 0.8333, 0.1667, 0.0653], ["Ga", 0.0, 0.5, 0.1048], ["Ga", 0.1667, 0.8333, 0.1048], ["Ga", 0.0, 0.0, 0.1048], ["Ga", 0.1667, 0.3333, 0.1048], ["Ga", 0.3333, 0.6667, 0.1048], ["Ga", 0.3333, 0.1667, 0.1048], ["Ga", 0.5, 0.5, 0.1048], ["Ga", 0.6667, 0.8333, 0.1048], ["Ga", 0.5, 0.0, 0.1048], ["Ga", 0.6667, 0.3333, 0.1048], ["Ga", 0.8333, 0.6667, 0.1048], ["Ga", 0.8333, 0.1667, 0.1048], ["N", 0.1667, 0.6667, 0.1177], ["N", 0.3333, 1.0, 0.1177], ["N", 0.1667, 0.1667, 0.1177], ["N", 0.3333, 0.5, 0.1177], ["N", 0.5, 0.8333, 0.1177], ["N", 0.5, 0.3333, 0.1177], ["N", 0.6667, 0.6667, 0.1177], ["N", 0.8333, 1.0, 0.1177], ["N", 0.6667, 0.1667, 0.1177], ["N", 0.8333, 0.5, 0.1177], ["N", 0.0, 0.8333, 0.1177], ["N", 1.0, 0.3333, 0.1177], ["Ga", 0.1667, 0.6667, 0.1572], ["Ga", 0.3333, 1.0, 0.1572], ["Ga", 0.1667, 0.1667, 0.1572], ["Ga", 0.3333, 0.5, 0.1572], ["Ga", 0.5, 0.8333, 0.1572], ["Ga", 0.5, 0.3333, 0.1572], ["Ga", 0.6667, 0.6667, 0.1572], ["Ga", 0.8333, 1.0, 0.1572], ["Ga", 0.6667, 0.1667, 0.1572], ["Ga", 0.8333, 0.5, 0.1572], ["Ga", 0.0, 0.8333, 0.1572], ["Ga", 1.0, 0.3333, 0.1572], ["N", 0.0, 0.5, 0.1701], ["N", 0.1667, 0.8333, 0.1701], ["N", 0.0, 0.0, 0.1701], ["N", 0.1667, 0.3333, 0.1701], ["N", 0.3333, 0.6667, 0.1701], ["N", 0.3333, 0.1667, 0.1701], ["N", 0.5, 0.5, 0.1701], ["N", 0.6667, 0.8333, 0.1701], ["N", 0.5, 0.0, 0.1701], ["N", 0.6667, 0.3333, 0.1701], ["N", 0.8333, 0.6667, 0.1701], ["N", 0.8333, 0.1667, 0.1701], ["Ga", 0.0, 0.5, 0.2096], ["Ga", 0.1667, 0.8333, 0.2096], ["Ga", 0.0, 0.0, 0.2096], ["Ga", 0.1667, 0.3333, 0.2096], ["Ga", 0.3333, 0.6667, 0.2096], ["Ga", 0.3333, 0.1667, 0.2096], ["Ga", 0.5, 0.5, 0.2096], ["Ga", 0.6667, 0.8333, 0.2096], ["Ga", 0.5, 0.0, 0.2096], ["Ga", 0.6667, 0.3333, 0.2096], ["Ga", 0.8333, 0.6667, 0.2096], ["Ga", 0.8333, 0.1667, 0.2096], ["N", 0.1667, 0.6667, 0.2225], ["N", 0.3333, 1.0, 0.2225], ["N", 0.1667, 0.1667, 0.2225], ["N", 0.3333, 0.5, 0.2225], ["N", 0.5, 0.8333, 0.2225], ["N", 0.5, 0.3333, 0.2225], ["N", 0.6667, 0.6667, 0.2225], ["N", 0.8333, 1.0, 0.2225], ["N", 0.6667, 0.1667, 0.2225], ["N", 0.8333, 0.5, 0.2225], ["N", 0.0, 0.8333, 0.2225], ["N", 1.0, 0.3333, 0.2225], ["H", 0.3333, 1.0, 0.2431], ["H", 0.1667, 0.1667, 0.2431], ["H", 0.3333, 0.5, 0.2431], ["H", 0.5, 0.8333, 0.2431], ["H", 0.6667, 0.6667, 0.2431], ["H", 0.6667, 0.1667, 0.2431], ["H", 0.8333, 0.5, 0.2431], ["H", 0.0, 0.8333, 0.2431], ["H", 1.0, 0.3333, 0.2431], ["O", 0.8396, 0.6761, 0.6017], ["O", 0.6868, 0.8259, 0.6009], ["O", 0.4905, 0.5229, 0.7678], ["Mg", 0.8575, 0.7632, 0.8381], ["O", 0.3794, 0.6554, 0.9165], ["Nb", 0.6815, 0.656, 0.7768], ["O", 0.6978, 0.3692, 0.963], ["O", 0.6352, 0.8613, 0.9147], ["Mg", 0.1742, 0.5869, 0.9404], ["O", 0.4084, 0.3086, 0.7057], ["O", 0.6606, 0.6433, 0.9186], ["O", 0.9708, 0.9328, 0.8614], ["Mg", 0.7959, 0.8382, 0.9402], ["O", 0.0127, 0.5503, 0.9639], ["Mg", 0.4202, 0.9236, 0.8748], ["O", 0.2258, 0.8355, 0.8656], ["Mg", 0.8057, 0.6536, 0.8922], ["O", 0.7246, 0.8234, 0.7624], ["Nb", 0.09, 0.667, 0.8772], ["O", 0.2308, 0.977, 0.7039], ["Nb", 0.7959, 0.5241, 0.7276], ["O", 0.2928, 0.3072, 0.7494], ["O", 0.9785, 0.0363, 0.9598], ["O", 0.1232, 0.1859, 0.794], ["O", 0.6383, 0.5604, 0.7239], ["O", 0.4765, 0.9755, 0.9639], ["O", 0.9641, 0.8656, 0.805], ["Mg", 0.3109, 0.1415, 0.7327], ["O", 0.186, 0.342, 0.6045], ["O", 0.2262, 0.3041, 0.9156], ["O", 0.2283, 0.0231, 0.9151], ["O", 0.5038, 0.8088, 0.8668], ["O", 0.0038, 0.5127, 0.6037], ["O", 0.4078, 0.5113, 0.8762], ["Nb", 0.3427, 0.3729, 0.6309], ["Mg", 0.0454, 0.8741, 0.7222], ["Mg", 0.5402, 0.5145, 0.842], ["O", 0.4721, 0.0859, 0.8525], ["O", 0.6389, 0.8366, 0.9641], ["O", 0.1868, 0.2129, 0.6458], ["Mg", 0.8446, 0.3486, 0.6141], ["O", 0.2447, 0.146, 0.8693], ["Nb", 0.8517, 0.9168, 0.6737], ["O", 0.8214, 0.6876, 0.9625], ["O", 0.9543, 0.6729, 0.7157], ["O", 0.3467, 0.7062, 0.6027], ["Mg", 0.0147, 0.1846, 0.624], ["Nb", 0.5458, 0.7016, 0.8871], ["O", 0.5097, 0.4829, 0.9655], ["Mg", 0.5288, 0.2987, 0.6785], ["Nb", 0.385, 0.179, 0.8435], ["Nb", 0.4895, 0.8238, 0.9398], ["O", 0.3498, 0.0322, 0.6462], ["O", 0.5014, 0.3481, 0.9211], ["Mg", 0.8709, 0.3896, 0.9426], ["Mg", 0.3476, 0.3252, 0.9469], ["O", 0.1443, 0.9901, 0.7544], ["O", 0.2782, 0.0622, 0.8113], ["Mg", 0.4876, 0.1861, 0.6197], ["Nb", 0.4735, 0.7231, 0.6791], ["O", 0.1708, 0.8549, 0.9625], ["Mg", 0.5079, 0.6887, 0.6207], ["Nb", 0.2976, 0.3675, 0.7885], ["O", 0.7173, 0.762, 0.6489], ["Nb", 0.4387, 0.4579, 0.7271], ["Nb", 0.0378, 0.2232, 0.9387], ["Nb", 0.3212, 0.8411, 0.622], ["O", 0.9163, 0.9391, 0.7099], ["O", 0.6647, 0.3145, 0.6034], ["O", 0.804, 0.5983, 0.7648], ["O", 0.6812, 0.647, 0.814], ["O", 0.4067, 0.3538, 0.8167], ["O", 0.7065, 0.0761, 0.7276], ["O", 0.3242, 0.1836, 0.6032], ["O", 0.972, 0.0954, 0.9075], ["O", 0.3505, 0.1556, 0.9636], ["O", 0.7017, 0.3804, 0.6992], ["Mg", 0.9853, 0.7012, 0.9413], ["O", 0.3972, 0.8184, 0.6978], ["O", 0.8194, 0.5212, 0.9202], ["O", 0.5154, 0.3465, 0.8606], ["O", 0.7944, 0.3647, 0.7431], ["O", 0.4792, 0.3327, 0.6443], ["O", 0.1806, 0.8583, 0.6039], ["O", 0.4167, 0.9288, 0.9172], ["O", 0.9952, 0.0, 0.6036], ["O", 0.0484, 0.3923, 0.9242], ["O", 0.1833, 0.3199, 0.9655], ["O", 0.5216, 0.1162, 0.6889], ["Nb", 0.06, 0.0026, 0.8921], ["O", 0.4941, 0.1592, 0.7431], ["Mg", 0.2234, 0.4648, 0.8946], ["Nb", 0.8402, 0.8209, 0.6181], ["O", 0.4743, 0.5114, 0.6029], ["O", 0.3902, 0.5705, 0.7084], ["O", 0.6537, 0.8238, 0.6942], ["O", 0.3386, 0.6885, 0.9645], ["O", 0.9504, 0.8342, 0.913], ["Nb", 0.3198, 0.9948, 0.9426], ["Mg", 0.3825, 0.3273, 0.8903], ["Mg", 0.176, 0.0365, 0.6278], ["O", 0.1323, 0.5311, 0.8703], ["O", 0.9221, 0.6529, 0.8627], ["O", 0.8794, 0.0745, 0.6589], ["O", 0.2376, 0.7838, 0.6568], ["O", 0.4875, 0.8211, 0.6475], ["O", 0.2532, 0.4904, 0.7967], ["Mg", 0.7461, 0.9253, 0.7297], ["O", 0.9804, 0.8951, 0.6505], ["O", 0.4744, 0.0019, 0.604], ["Nb", 0.6514, 0.4898, 0.9395], ["O", 0.1136, 0.6868, 0.9151], ["Nb", 0.3446, 0.9468, 0.6811], ["Nb", 0.1179, 0.0134, 0.7912], ["Nb", 0.6477, 0.2014, 0.7237], ["O", 0.6837, 0.6857, 0.866], ["O", 0.4022, 0.55, 0.6529], ["O", 0.8814, 0.2227, 0.9601], ["O", 0.8637, 0.1893, 0.6045]]}, "structure_after_r2scan": {"lattice_angstrom": [[9.567, 5.524, 0.0], [-9.567, 5.524, 0.0], [0.0, 0.0, 49.572]], "sites_fractional": [["Ga", 0.0045, 0.5025, 0.5678], ["Ga", 0.1671, 0.8345, 0.5649], ["Ga", 0.0015, 0.0013, 0.5647], ["Ga", 0.1682, 0.3361, 0.5677], ["Ga", 0.3328, 0.6666, 0.5646], ["Ga", 0.3316, 0.1679, 0.5664], ["Ga", 0.4977, 0.4973, 0.5664], ["Ga", 0.6688, 0.8324, 0.5634], ["Ga", 0.5009, 0.9996, 0.5663], ["Ga", 0.6663, 0.3297, 0.5671], ["Ga", 0.8324, 0.6592, 0.5628], ["Ga", 0.8387, 0.1682, 0.5679], ["N", 0.1684, 0.6696, 0.5528], ["N", 0.3345, 0.002, 0.5531], ["N", 0.1662, 0.1676, 0.5532], ["N", 0.3331, 0.5008, 0.553], ["N", 0.5019, 0.834, 0.5529], ["N", 0.5005, 0.3327, 0.5536], ["N", 0.6652, 0.6623, 0.5523], ["N", 0.8353, 0.0011, 0.5529], ["N", 0.6687, 0.163, 0.5537], ["N", 0.8327, 0.4944, 0.5526], ["N", 0.9998, 0.8328, 0.5528], ["N", 0.0035, 0.3345, 0.5534], ["Ga", 0.166, 0.6662, 0.5136], ["Ga", 0.334, 0.0009, 0.5138], ["Ga", 0.1671, 0.1678, 0.5138], ["Ga", 0.3327, 0.4994, 0.5138], ["Ga", 0.4999, 0.834, 0.5134], ["Ga", 0.5006, 0.3334, 0.5141], ["Ga", 0.6656, 0.6652, 0.5132], ["Ga", 0.834, 0.0017, 0.5136], ["Ga", 0.6675, 0.1663, 0.5143], ["Ga", 0.8333, 0.4979, 0.5136], ["Ga", 0.0005, 0.8338, 0.5132], ["Ga", 0.0007, 0.3336, 0.5144], ["N", 0.0, 0.5, 0.5007], ["N", 0.1667, 0.8333, 0.5007], ["N", 0.0, 0.0, 0.5007], ["N", 0.1667, 0.3333, 0.5007], ["N", 0.3333, 0.6667, 0.5007], ["N", 0.3333, 0.1667, 0.5007], ["N", 0.5, 0.5, 0.5007], ["N", 0.6667, 0.8333, 0.5007], ["N", 0.5, 0.0, 0.5007], ["N", 0.6667, 0.3333, 0.5007], ["N", 0.8333, 0.6667, 0.5007], ["N", 0.8333, 0.1667, 0.5007], ["Ga", 0.0, 0.5, 0.4612], ["Ga", 0.1667, 0.8333, 0.4612], ["Ga", 0.0, 0.0, 0.4612], ["Ga", 0.1667, 0.3333, 0.4612], ["Ga", 0.3333, 0.6667, 0.4612], ["Ga", 0.3333, 0.1667, 0.4612], ["Ga", 0.5, 0.5, 0.4612], ["Ga", 0.6667, 0.8333, 0.4612], ["Ga", 0.5, 0.0, 0.4612], ["Ga", 0.6667, 0.3333, 0.4612], ["Ga", 0.8333, 0.6667, 0.4612], ["Ga", 0.8333, 0.1667, 0.4612], ["N", 0.1667, 0.6667, 0.4483], ["N", 0.3333, 1.0, 0.4483], ["N", 0.1667, 0.1667, 0.4483], ["N", 0.3333, 0.5, 0.4483], ["N", 0.5, 0.8333, 0.4483], ["N", 0.5, 0.3333, 0.4483], ["N", 0.6667, 0.6667, 0.4483], ["N", 0.8333, 1.0, 0.4483], ["N", 0.6667, 0.1667, 0.4483], ["N", 0.8333, 0.5, 0.4483], ["N", 0.0, 0.8333, 0.4483], ["N", 1.0, 0.3333, 0.4483], ["Ga", 0.1667, 0.6667, 0.4088], ["Ga", 0.3333, 1.0, 0.4088], ["Ga", 0.1667, 0.1667, 0.4088], ["Ga", 0.3333, 0.5, 0.4088], ["Ga", 0.5, 0.8333, 0.4088], ["Ga", 0.5, 0.3333, 0.4088], ["Ga", 0.6667, 0.6667, 0.4088], ["Ga", 0.8333, 1.0, 0.4088], ["Ga", 0.6667, 0.1667, 0.4088], ["Ga", 0.8333, 0.5, 0.4088], ["Ga", 0.0, 0.8333, 0.4088], ["Ga", 1.0, 0.3333, 0.4088], ["N", 0.0, 0.5, 0.3959], ["N", 0.1667, 0.8333, 0.3959], ["N", 0.0, 0.0, 0.3959], ["N", 0.1667, 0.3333, 0.3959], ["N", 0.3333, 0.6667, 0.3959], ["N", 0.3333, 0.1667, 0.3959], ["N", 0.5, 0.5, 0.3959], ["N", 0.6667, 0.8333, 0.3959], ["N", 0.5, 0.0, 0.3959], ["N", 0.6667, 0.3333, 0.3959], ["N", 0.8333, 0.6667, 0.3959], ["N", 0.8333, 0.1667, 0.3959], ["Ga", 0.0, 0.5, 0.3564], ["Ga", 0.1667, 0.8333, 0.3564], ["Ga", 0.0, 0.0, 0.3564], ["Ga", 0.1667, 0.3333, 0.3564], ["Ga", 0.3333, 0.6667, 0.3564], ["Ga", 0.3333, 0.1667, 0.3564], ["Ga", 0.5, 0.5, 0.3564], ["Ga", 0.6667, 0.8333, 0.3564], ["Ga", 0.5, 0.0, 0.3564], ["Ga", 0.6667, 0.3333, 0.3564], ["Ga", 0.8333, 0.6667, 0.3564], ["Ga", 0.8333, 0.1667, 0.3564], ["N", 0.1667, 0.6667, 0.3435], ["N", 0.3333, 1.0, 0.3435], ["N", 0.1667, 0.1667, 0.3435], ["N", 0.3333, 0.5, 0.3435], ["N", 0.5, 0.8333, 0.3435], ["N", 0.5, 0.3333, 0.3435], ["N", 0.6667, 0.6667, 0.3435], ["N", 0.8333, 1.0, 0.3435], ["N", 0.6667, 0.1667, 0.3435], ["N", 0.8333, 0.5, 0.3435], ["N", 0.0, 0.8333, 0.3435], ["N", 1.0, 0.3333, 0.3435], ["H", 0.3333, 1.0, 0.3229], ["H", 0.1667, 0.1667, 0.3229], ["H", 0.3333, 0.5, 0.3229], ["H", 0.5, 0.8333, 0.3229], ["H", 0.6667, 0.6667, 0.3229], ["H", 0.6667, 0.1667, 0.3229], ["H", 0.8333, 0.5, 0.3229], ["H", 0.0, 0.8333, 0.3229], ["H", 1.0, 0.3333, 0.3229], ["Ga", 0.9995, 0.5056, 0.9998], ["Ga", 0.1644, 0.8326, 0.001], ["Ga", 0.9976, 0.0041, 0.9974], ["Ga", 0.167, 0.3329, 0.0018], ["Ga", 0.3327, 0.6687, 0.0015], ["Ga", 0.3342, 0.1632, 0.0016], ["Ga", 0.5003, 0.4995, 0.0016], ["Ga", 0.6617, 0.8331, 0.0007], ["Ga", 0.4992, 0.9969, 0.0004], ["Ga", 0.668, 0.3349, 0.0001], ["Ga", 0.8289, 0.667, 0.9993], ["Ga", 0.8365, 0.1702, 0.9975], ["N", 0.1662, 0.6689, 0.0137], ["N", 0.3328, 0.997, 0.0135], ["N", 0.1663, 0.1636, 0.013], ["N", 0.3334, 0.501, 0.0133], ["N", 0.4983, 0.8334, 0.0143], ["N", 0.4998, 0.3304, 0.0136], ["N", 0.6649, 0.6682, 0.0134], ["N", 0.8316, 0.0023, 0.0119], ["N", 0.6679, 0.1661, 0.0115], ["N", 0.8325, 0.503, 0.0133], ["N", 0.998, 0.8367, 0.0115], ["N", 0.0002, 0.3365, 0.0125], ["Ga", 0.1663, 0.6667, 0.0527], ["Ga", 0.3334, 0.9993, 0.0527], ["Ga", 0.166, 0.1653, 0.0523], ["Ga", 0.3335, 0.5003, 0.0527], ["Ga", 0.5, 0.8335, 0.0529], ["Ga", 0.5004, 0.3328, 0.0527], ["Ga", 0.667, 0.6672, 0.0525], ["Ga", 0.8335, 0.0009, 0.0516], ["Ga", 0.6675, 0.1667, 0.0516], ["Ga", 0.8334, 0.5008, 0.0523], ["Ga", 0.9992, 0.8342, 0.0516], ["Ga", 0.9993, 0.3337, 0.052], ["N", 0.0, 0.5, 0.0653], ["N", 0.1667, 0.8333, 0.0653], ["N", 0.0, 0.0, 0.0653], ["N", 0.1667, 0.3333, 0.0653], ["N", 0.3333, 0.6667, 0.0653], ["N", 0.3333, 0.1667, 0.0653], ["N", 0.5, 0.5, 0.0653], ["N", 0.6667, 0.8333, 0.0653], ["N", 0.5, 0.0, 0.0653], ["N", 0.6667, 0.3333, 0.0653], ["N", 0.8333, 0.6667, 0.0653], ["N", 0.8333, 0.1667, 0.0653], ["Ga", 0.0, 0.5, 0.1048], ["Ga", 0.1667, 0.8333, 0.1048], ["Ga", 0.0, 0.0, 0.1048], ["Ga", 0.1667, 0.3333, 0.1048], ["Ga", 0.3333, 0.6667, 0.1048], ["Ga", 0.3333, 0.1667, 0.1048], ["Ga", 0.5, 0.5, 0.1048], ["Ga", 0.6667, 0.8333, 0.1048], ["Ga", 0.5, 0.0, 0.1048], ["Ga", 0.6667, 0.3333, 0.1048], ["Ga", 0.8333, 0.6667, 0.1048], ["Ga", 0.8333, 0.1667, 0.1048], ["N", 0.1667, 0.6667, 0.1177], ["N", 0.3333, 1.0, 0.1177], ["N", 0.1667, 0.1667, 0.1177], ["N", 0.3333, 0.5, 0.1177], ["N", 0.5, 0.8333, 0.1177], ["N", 0.5, 0.3333, 0.1177], ["N", 0.6667, 0.6667, 0.1177], ["N", 0.8333, 1.0, 0.1177], ["N", 0.6667, 0.1667, 0.1177], ["N", 0.8333, 0.5, 0.1177], ["N", 0.0, 0.8333, 0.1177], ["N", 1.0, 0.3333, 0.1177], ["Ga", 0.1667, 0.6667, 0.1572], ["Ga", 0.3333, 1.0, 0.1572], ["Ga", 0.1667, 0.1667, 0.1572], ["Ga", 0.3333, 0.5, 0.1572], ["Ga", 0.5, 0.8333, 0.1572], ["Ga", 0.5, 0.3333, 0.1572], ["Ga", 0.6667, 0.6667, 0.1572], ["Ga", 0.8333, 1.0, 0.1572], ["Ga", 0.6667, 0.1667, 0.1572], ["Ga", 0.8333, 0.5, 0.1572], ["Ga", 0.0, 0.8333, 0.1572], ["Ga", 1.0, 0.3333, 0.1572], ["N", 0.0, 0.5, 0.1701], ["N", 0.1667, 0.8333, 0.1701], ["N", 0.0, 0.0, 0.1701], ["N", 0.1667, 0.3333, 0.1701], ["N", 0.3333, 0.6667, 0.1701], ["N", 0.3333, 0.1667, 0.1701], ["N", 0.5, 0.5, 0.1701], ["N", 0.6667, 0.8333, 0.1701], ["N", 0.5, 0.0, 0.1701], ["N", 0.6667, 0.3333, 0.1701], ["N", 0.8333, 0.6667, 0.1701], ["N", 0.8333, 0.1667, 0.1701], ["Ga", 0.0, 0.5, 0.2096], ["Ga", 0.1667, 0.8333, 0.2096], ["Ga", 0.0, 0.0, 0.2096], ["Ga", 0.1667, 0.3333, 0.2096], ["Ga", 0.3333, 0.6667, 0.2096], ["Ga", 0.3333, 0.1667, 0.2096], ["Ga", 0.5, 0.5, 0.2096], ["Ga", 0.6667, 0.8333, 0.2096], ["Ga", 0.5, 0.0, 0.2096], ["Ga", 0.6667, 0.3333, 0.2096], ["Ga", 0.8333, 0.6667, 0.2096], ["Ga", 0.8333, 0.1667, 0.2096], ["N", 0.1667, 0.6667, 0.2225], ["N", 0.3333, 1.0, 0.2225], ["N", 0.1667, 0.1667, 0.2225], ["N", 0.3333, 0.5, 0.2225], ["N", 0.5, 0.8333, 0.2225], ["N", 0.5, 0.3333, 0.2225], ["N", 0.6667, 0.6667, 0.2225], ["N", 0.8333, 1.0, 0.2225], ["N", 0.6667, 0.1667, 0.2225], ["N", 0.8333, 0.5, 0.2225], ["N", 0.0, 0.8333, 0.2225], ["N", 1.0, 0.3333, 0.2225], ["H", 0.3333, 1.0, 0.2431], ["H", 0.1667, 0.1667, 0.2431], ["H", 0.3333, 0.5, 0.2431], ["H", 0.5, 0.8333, 0.2431], ["H", 0.6667, 0.6667, 0.2431], ["H", 0.6667, 0.1667, 0.2431], ["H", 0.8333, 0.5, 0.2431], ["H", 0.0, 0.8333, 0.2431], ["H", 1.0, 0.3333, 0.2431], ["O", 0.8369, 0.6649, 0.6009], ["O", 0.6836, 0.8154, 0.6007], ["O", 0.4549, 0.4771, 0.7688], ["Mg", 0.8357, 0.7284, 0.8386], ["O", 0.3696, 0.6375, 0.9169], ["Nb", 0.6499, 0.5992, 0.7771], ["O", 0.6917, 0.3548, 0.9633], ["O", 0.6239, 0.8418, 0.9138], ["Mg", 0.1687, 0.5715, 0.94], ["O", 0.3846, 0.2605, 0.7067], ["O", 0.6487, 0.6236, 0.9186], ["O", 0.9512, 0.9038, 0.8624], ["Mg", 0.7801, 0.8132, 0.9396], ["O", 0.0072, 0.5365, 0.9635], ["Mg", 0.4032, 0.8939, 0.8746], ["O", 0.2113, 0.7987, 0.8634], ["Mg", 0.7946, 0.6344, 0.8925], ["O", 0.7095, 0.7677, 0.7617], ["Nb", 0.0736, 0.6363, 0.8765], ["O", 0.2094, 0.9312, 0.704], ["Nb", 0.7738, 0.4683, 0.7311], ["O", 0.2681, 0.2555, 0.7503], ["O", 0.9799, 0.0288, 0.9604], ["O", 0.0862, 0.1341, 0.7932], ["O", 0.613, 0.5039, 0.7276], ["O", 0.4726, 0.9669, 0.9633], ["O", 0.9478, 0.8215, 0.8062], ["Mg", 0.2885, 0.0924, 0.7337], ["O", 0.1846, 0.3261, 0.6045], ["O", 0.2137, 0.2772, 0.9157], ["O", 0.2152, 0.9993, 0.9146], ["O", 0.4881, 0.7798, 0.8661], ["O", 0.0045, 0.508, 0.6035], ["O", 0.3911, 0.4847, 0.8769], ["Nb", 0.3411, 0.3501, 0.6305], ["Mg", 0.0237, 0.8238, 0.723], ["Mg", 0.5121, 0.4847, 0.8425], ["O", 0.4496, 0.057, 0.853], ["O", 0.6339, 0.8262, 0.9638], ["O", 0.1828, 0.1923, 0.6454], ["Mg", 0.8465, 0.3438, 0.6145], ["O", 0.2248, 0.1195, 0.8692], ["Nb", 0.8384, 0.8866, 0.6739], ["O", 0.8132, 0.6715, 0.9623], ["O", 0.9306, 0.6205, 0.7192], ["O", 0.3475, 0.6942, 0.6024], ["Mg", 0.0112, 0.168, 0.6242], ["Nb", 0.5308, 0.677, 0.8875], ["O", 0.5024, 0.4695, 0.9654], ["Mg", 0.5081, 0.2532, 0.6799], ["Nb", 0.3645, 0.1509, 0.8434], ["Nb", 0.4819, 0.8102, 0.9395], ["O", 0.3463, 0.0068, 0.6469], ["O", 0.4923, 0.3296, 0.9212], ["Mg", 0.8651, 0.3744, 0.9425], ["Mg", 0.3388, 0.3108, 0.9471], ["O", 0.1215, 0.9415, 0.7549], ["O", 0.2632, 0.0371, 0.8105], ["Mg", 0.4874, 0.1679, 0.6201], ["Nb", 0.4555, 0.6848, 0.6799], ["O", 0.1648, 0.8404, 0.9622], ["Mg", 0.5063, 0.6733, 0.6216], ["Nb", 0.2572, 0.3186, 0.7883], ["O", 0.7067, 0.7386, 0.6477], ["Nb", 0.4138, 0.4097, 0.7283], ["Nb", 0.0286, 0.2048, 0.939], ["Nb", 0.3148, 0.824, 0.6219], ["O", 0.9007, 0.8958, 0.7099], ["O", 0.6637, 0.3027, 0.6036], ["O", 0.768, 0.5295, 0.7682], ["O", 0.6548, 0.6063, 0.8141], ["O", 0.3677, 0.3251, 0.8183], ["O", 0.6817, 0.0221, 0.7288], ["O", 0.3252, 0.1699, 0.6036], ["O", 0.9578, 0.0768, 0.9077], ["O", 0.3397, 0.1415, 0.9635], ["O", 0.678, 0.331, 0.7018], ["Mg", 0.9781, 0.6852, 0.9409], ["O", 0.3667, 0.7691, 0.6986], ["O", 0.8092, 0.5029, 0.9203], ["O", 0.4968, 0.3183, 0.8599], ["O", 0.7746, 0.3083, 0.745], ["O", 0.4745, 0.3082, 0.6456], ["O", 0.1788, 0.8465, 0.6033], ["O", 0.4053, 0.9094, 0.9168], ["O", 0.991, 0.9873, 0.6037], ["O", 0.041, 0.3748, 0.9239], ["O", 0.1785, 0.3134, 0.9651], ["O", 0.5045, 0.0707, 0.6901], ["Nb", 0.0441, 0.9818, 0.8924], ["O", 0.47, 0.1075, 0.7444], ["Mg", 0.2045, 0.435, 0.8944], ["Nb", 0.8353, 0.8069, 0.6178], ["O", 0.4732, 0.4953, 0.6033], ["O", 0.3759, 0.5274, 0.7084], ["O", 0.638, 0.7854, 0.6941], ["O", 0.3322, 0.6784, 0.9644], ["O", 0.9371, 0.8139, 0.9137], ["Nb", 0.3121, 0.9815, 0.9424], ["Mg", 0.369, 0.3012, 0.8905], ["Mg", 0.1731, 0.017, 0.6282], ["O", 0.1117, 0.4972, 0.8697], ["O", 0.9053, 0.6238, 0.8629], ["O", 0.8714, 0.0478, 0.6598], ["O", 0.2189, 0.7559, 0.6554], ["O", 0.4705, 0.7936, 0.6495], ["O", 0.2021, 0.4373, 0.7913], ["Mg", 0.7289, 0.8766, 0.7302], ["O", 0.9703, 0.87, 0.6504], ["O", 0.4707, 0.9866, 0.6041], ["Nb", 0.6423, 0.471, 0.9397], ["O", 0.1023, 0.6648, 0.9142], ["Nb", 0.3273, 0.9051, 0.6817], ["Nb", 0.0964, 0.9702, 0.7915], ["Nb", 0.6247, 0.149, 0.7254], ["O", 0.6661, 0.6577, 0.866], ["O", 0.3947, 0.5246, 0.653], ["O", 0.8729, 0.2074, 0.9602], ["O", 0.8656, 0.1839, 0.6047]]}, "definitions": "The barrier for holes is the channel's valence edge less the insulator's, and that for electrons is the insulator's conduction edge less the channel's. By our own rule, the glass's valence edge passes over one filled level for every 20 anions, which in oxides usually puts it 0.2 to 0.7 eV under the highest, and with nitrogen can put it further. Its conduction edge passes over up to as many empty levels that are spread over fewer than ten atoms.", "run_times": ["r²SCAN and HSE06 on the channel's crystal (4 atoms): 11 s on 16 vCPUs (Intel Xeon).", "melt, quench and vibrations of the glass with PET-MAD, 6 runs (110 atoms): 2,274 to 3,875 s each on 4 vCPUs (AMD EPYC).", "r²SCAN relaxation of the glass in the DFT code, 6 runs (110 atoms): 249 to 923 s each on 16 vCPUs (AMD EPYC, Intel Xeon).", "levels of the glass in the DFT code, once with HSE06 and twice with dielectric-dependent PBE0, 6 runs (110 atoms): 264 to 522 s each on 16 vCPUs (AMD EPYC, Intel Xeon).", "melt and quench of the insulator on the channel with PET-MAD, 10 runs (287 atoms): 657 to 1,606 s each on 16 vCPUs (AMD EPYC, Intel Xeon).", "r²SCAN relaxation of the stack in the DFT code, 10 runs (377 atoms): 458 to 777 s each on 16 vCPUs (AMD EPYC, Intel Xeon)."]}